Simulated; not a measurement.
{"formula": "ScV2O6", "space_group": "Cm", "property": "lattice thermal conductivity", "of": {"temperature_K": 600}, "method": {"name": "the phonons' Boltzmann equation with three-phonon, four-phonon and isotope scattering but none by spins, and wave-like tunnelling between branches, on forces from r²SCAN+U", "program": "The DFT code, phono3py 4.13 and FourPhonon 1.3, with our own scripts for the force constants", "known_error": "In our tests near 300 K, some in PBEsol, crystals that were too anharmonic for this method or had imaginary modes came out at 0.3 to 4 times the measured value."}, "notes": ["Those differ slightly, which adds to the error of any difference between the runs, and can by itself fail a check.", "The crystal is taken as perfectly ordered, and any mixing of its elements on one kind of site, as in a solid solution, would usually lower the conductivity, and greatly if their masses differ widely.", "The forces are those of the ferromagnetic state that was calculated, at 0 K. Heat that the spins carry is left out, and so is their scattering of phonons. That scattering would lower the lattice's part, above all where the spins are disordered. In our test at 300 K, MnF₂, MnO and MnTe, and NiO and Fe₂O₃ with a U, came out at 0.7 to 1.4 times their measured conductivities, but Cr₂O₃ at 3.4 times.", "An element's sites are numbered in the order in which the structure lists them.", "Wavevectors q are in the reciprocal axes of the conventional cell.", "The remaining notes are on the crystal's structure and ground state.", "r²SCAN+U can choose the wrong magnetic order, or give one to a crystal that really has none.", "A U can give moments to a compound with one d electron that really has none, as it does the metal SrVO₃, and VO₂, whose ions really pair."], "caution": "Some of these results are doubtful; see the notes after them.", "values": {"conductivity_W_per_m_K": null}, "structure": {"cell": {"a": 10.079, "b": 3.489, "c": 6.944, "beta": 100}, "sites": [["Sc", "2a", 0, 0, 0], ["V", "2a", 0.2389, 0, 0.6654], ["V", "2a", 0.7427, 0, 0.3028], ["O", "2a", 0.0962, 0, 0.7479], ["O", "2a", 0.1959, 0, 0.3747], ["O", "2a", 0.3692, 0, 0.8594], ["O", "2a", 0.6008, 0, 0.0918], ["O", "2a", 0.7718, 0, 0.5945], ["O", "2a", 0.8866, 0, 0.2184]], "relaxed_in": "r²SCAN+U (U = 1 eV on V)", "starting_structure": "a calculated one from the Alexandria database"}, "ground_state": {"method": "r²SCAN+U", "program": "dft", "energy_above_hull_meV_per_atom": 56, "magnetic_order": "ferromagnetic", "kind_of_order_is_decided_in_this_method": false}, "notes_on_the_results": {"notes": ["The conductivity isn't settled, since at 600 K the calculated widths of its phonons are on average 8.9% of their frequencies, and we trust this perturbation theory only up to 8%. The fitted force constants give no imaginary phonon.", "The solution itself came to 1.91 W/(m K), as a mean over directions. That and the figures below may be far off, and count as no values. In our tests, crystals that were too anharmonic mostly came out at 0.4 to 0.9 times their measured conductivities, but CuI at 4 times. The force constants were fitted to the forces in 144 randomly displaced supercells, with Born charges found by perturbation theory with PBEsol+U, on the crystal as relaxed in that, with a U of 2.4 eV on V.", "By direction, the solution came to 1.53 W/(m K) along a, 2.36 along b and 2.01 along c, and its principal values are 1.14, 2.22 and 2.36. The lowest lies 27° from the normal to b and c.", "The heat capacity is 2.82 MJ/(m³ K). In displacements as large as classical thermal motion's, the cubic forces are 23% of the harmonic ones. The strongest bonds set that figure, which says little of a loosely held atom. Over all the modes, most of which carry little heat, the phonons' widths are on average 8.9% of their frequencies. Four-phonon collisions make 22% of the scattering of those that carry the heat.", "Half of the heat is carried by phonons below 93 cm⁻¹, and nine tenths below 716, in a spectrum that reaches 1032 and whose widest gap runs from 829 to 890. Half is carried by free paths of over 2.3 nm, in modes that hold 2.2% of the heat capacity. Half is carried by phonons that are faster than 3.3 km/s, and half by those that live longer than 0.63 ps. These medians follow whichever modes still carry the heat, so more scattering can raise them. Those figures are of the mean over directions. In the worst one, half of the heat is carried by modes that hold 0.99% of the heat capacity, and the carriers' velocities have a median component that way of 1.9 km/s, and their lifetimes a median of 0.76 ps. In the best, those are 2.5%, 2.6 km/s and 0.40 ps.", "By frequency, in steps of 100 cm⁻¹ from zero, the shares of the heat are 52, 13, 8, 8, 2, 2, 5, 1, 1 and 7%, with 1% above 1000. By branch, counted from the lowest at each wavevector, the first 6 carry 17, 21, 19, 2, 3 and 2%, and the other 21 together 37%.", "These are the 8 modes with the largest shares of the heat on this mesh of 1,050 wavevectors, each with its number of equivalent wavevectors, its frequency, speed and lifetime, and their joint share: branch 3 at q = (1/5, 0, 0), ×2, 30 cm⁻¹, 6.0 km/s, 7.2 ps, 2.6%; branch 2 at q = (1/5, 1/15, 0), ×4, 36 cm⁻¹, 5.2 km/s, 5.4 ps, 2.5%; branch 1 at q = (0, 1/15, 0), ×2, 19 cm⁻¹, 3.3 km/s, 23 ps, 2.4%; branch 3 at q = (0, 0, 1/7), ×2, 42 cm⁻¹, 5.9 km/s, 4.8 ps, 1.8%; branch 2 at q = (1/5, 0, −1/7), ×2, 28 cm⁻¹, 3.4 km/s, 12 ps, 1.4%; branch 3 at q = (1/5, 1/15, −1/7), ×4, 67 cm⁻¹, 5.7 km/s, 2.0 ps, 1.1%; branch 3 at q = (0, 1/15, 0), ×2, 41 cm⁻¹, 5.7 km/s, 3.4 ps, 1.1%; branch 2 at q = (0, 1/15, 1/7), ×4, 36 cm⁻¹, 4.1 km/s, 3.2 ps, 1.0%. The modes nearest Γ also stand for the longer waves that the mesh misses, so their shares, and those of the lowest frequencies, depend on the mesh. The four-phonon rates are sampled at random, so the lifetime and share of a mode that is scattered mostly that way can be far off.", "It would be 23% higher without four-phonon scattering, the same with one isotope of each element, and 1% lower by relaxation times, which treat every collision as resisting the flow. Tunnelling between modes gives 38% of it, or 0.73 W/(m K), which is left out of the shares of the heat above. Our own correction for the longest sound waves, which phono3py's mesh samples poorly, gives 6% of the conductivity. In grains of 100 nm, whose walls scatter every phonon, it is 1.82 W/(m K), or 95% as much. Of the heat in those grains, tunnelling aside, half is carried below 106 cm⁻¹ and nine tenths below 748, and the lowest three branches carry 54%. With the bulk crystal's tunnelling, the conductivity within such a grain is 1.45 W/(m K) along a, 2.27 along b and 1.90 along c. Tunnelling isn't calculated again for the mean values without four-phonon scattering, with one isotope of each element and in grains, but is held at 0.73 W/(m K).", "By the fitted force constants, the lowest optical mode at Γ is 116 cm⁻¹, with 71% of its kinetic energy on O (18% on O1 and 17% on O3) and 27% on V (15% on V1 and 12% on V2); and the lowest mode of the waves that double the cell, at q = (0, 0, 1/2), is 55 cm⁻¹, moving the atoms mostly along a, with 45% of its kinetic energy on O (10% on O1), 36% on V (19% on V1 and 17% on V2) and 20% on Sc.", "At 600 K its phonons are strongly damped. Heat then also shifts their frequencies, which is left out, and can change the value by a third or more.", "A separate calculation of its harmonic spectrum, by frozen waves, found no imaginary mode at its own wavevectors.", "The remaining notes are on the crystal's structure and ground state.", "The magnetic order is undecided, since the lowest states are too close to rank with confidence."]}, "run_times": {"this_property": ["Drawing of randomly displaced supercells: 2 s on 4 vCPUs (AMD EPYC).", "r²SCAN+U single point, 109 runs (spin-polarised): from 18 s (27 atoms, 18 k-points) to 7.8 min (45 atoms, 3×3×3 k-mesh) on 4 vCPUs, summing to 2.5 h.", "r²SCAN+U single point, 36 runs (spin-polarised): from 10 s (27 atoms, 18 k-points) to 53 s (45 atoms, 15 k-points) on 16 vCPUs, summing to 14 min.", "r²SCAN+U single point, 5 runs (45 atoms, 18 k-points, spin-polarised): 4 s each on one H100 GPU, summing to 20 s.", "r²SCAN+U single point, 5 runs (spin-polarised): from 2.4 min (45 atoms, 2×2×2 k-mesh) to 8.8 min (27 atoms, 20 k-points) on 4 vCPUs, summing to 23 min.", "r²SCAN+U single point (45 atoms, 18 k-points, spin-polarised): 10 s on one H100 GPU.", "r²SCAN+U single point, 6 runs (spin-polarised): from 27 s (36 atoms, 15 k-points) to 2.4 min (36 atoms, 12 k-points) on 16 vCPUs, summing to 6.7 min.", "PBEsol+U single point, 5 runs (9 atoms, spin-polarised): from 10 s (80 k-points) to 19 s (384 k-points) on 4 vCPUs, summing to 63 s.", "PBEsol+U search for the lowest filling of the orbitals, 2 runs (9 atoms, 30 k-points, spin-polarised, light settings): 5 s each on 4 vCPUs (Intel Xeon 6975P-C).", "PBEsol+U relaxation (9 atoms, 162 k-points, spin-polarised, 11 steps): 34 s on 4 vCPUs (AMD EPYC 9R45).", "PBEsol+U single point with band energies, 2 runs (9 atoms, 384 k-points, spin-polarised): 19 s (bands at 15 k-points) and 65 s (bands at 264 k-points) on 4 vCPUs (Intel Xeon 6975P-C).", "PBEsol+U DFPT permittivity and Born charges with their ground state (9 atoms, 384 k-points, 384-point k-mesh for the field's response in a reduced basis, 960-point k-mesh for the sum of the electric susceptibility, spin-polarised): 6.1 min on 16 vCPUs (Intel Xeon).", "phono3py and FourPhonon, phonon Boltzmann transport with three-phonon scattering and randomly sampled four-phonon processes, after a fit of force constants to given forces (9 atoms, 1,050 three-phonon q-points): 4.6 min on 16 vCPUs (AMD EPYC).", "Together these used 20 vCPU-hours and 31 s of an H100."]}}